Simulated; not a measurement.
{"formula": "V3Sn", "space_group": "Pm-3n", "property": "relaxed structure and ground state", "method": {"name": "r²SCAN", "program": "ABINIT 10.8.3", "in_general": "The crystal is relaxed with density functional theory in ABINIT, a plane-wave PAW code, using r²SCAN, a meta-GGA functional, with spin. DFT starts from a learned potential's guess (PET-MAD or PET-OMat) where that lies near the starting structure, and from the starting structure too where the guess goes far. A few collinear magnetic orders are tried wherever a moment survives, and the relaxation keeps the starting symmetry unless such an order lowers it. All this is at 0 K, for perfectly ordered crystals, without zero-point energy, spin–orbit coupling, a Hubbard U or long-range dispersion forces. ABINIT's PAW files are the JTH set, which was made with PBE.", "caveats": ["Grey tin, the reference for Sn, really lies about 0.02 eV per atom below white tin, the metal (Mehl et al., arXiv:2010.07168), and r²SCAN makes that 0.13. So a metal's formation energy can be about 0.1 eV too high for each Sn atom, as our fit to measured intermetallics also finds, with a wide scatter. That changes its energy above competing phases only as far as elemental Sn is one of those competing phases.", "In our tests r²SCAN made most magnetic metals' net moments too large, a few by over half. A weak moment can be several times too large, and even a large one may not be real."]}, "notes": ["Grey tin, the reference for Sn, really lies about 0.02 eV per atom below white tin, the metal (Mehl et al., arXiv:2010.07168), and r²SCAN makes that 0.13. So a metal's formation energy can be about 0.1 eV too high for each Sn atom, as our fit to measured intermetallics also finds, with a wide scatter. That changes its energy above competing phases only as far as elemental Sn is one of those competing phases.", "In our tests r²SCAN made most magnetic metals' net moments too large, a few by over half. A weak moment can be several times too large, and even a large one may not be real."], "structure": {"cell": {"a": 5.035}, "sites": [["V", "6c", 0.25, 0, 0.5], ["Sn", "2a", 0, 0, 0]], "relaxed_in": "r²SCAN", "starting_structure": "a measured one from the Crystallography Open Database", "before_relaxation": {"space_group": "Pm-3n", "cell": {"a": 4.97}, "sites": [["V", "6c", 0.25, 0, 0.5], ["Sn", "2a", 0, 0, 0]]}}, "values": {"volume_Å3_per_atom": 15.96, "density_g_per_cm3": 7.06, "formation_energy_eV_per_atom": -0.148, "band_gap_eV": 0.0, "magnetic_order": "antiferromagnetic", "net_spin_moment_μB_per_formula_unit": 0.0, "largest_atomic_spin_moment_μB": 1.53}, "measured": ["Measured at an unlisted temperature: a = 4.970 Å (Kanematsu, Transactions of the Japan Institute of Metals, 1986; COD 1540204). The relaxed volume is 4.0% larger."], "notes_on_the_results": {"notes": ["Relaxed V₃Sn: space group Pm-3n, 8 atoms in the primitive cell, 15.96 Å³ per atom, 7.06 g/cm³", "Neighbours: V has 10 V (2 at 2.52 and 8 at 3.08 Å) and 4 Sn at 2.81 Å. Sn has 12 V at 2.81 Å [icosahedron].", "Formation energy: −0.148 eV per atom, from bcc V (space group Im-3m) and grey Sn (space group Fd-3m).", "Magnetism: antiferromagnetic, with no net moment. Spins are opposed in all of the V–V pairs at 2.52 Å and in half at 3.08 Å. The spins form alternating (111) layers, 1.5 Å apart. The moments within atomic spheres, whose radii are about 0.4 of each atom's shortest bond and so grow with it, are V ±1.53 μB.", "This is the lowest state found from 19 collinear starts. On one structure close to the final one, rougher runs with fewer k-points give the states these energies in meV per V, by the share of V–V pairs that are opposed: this order (all at 2.52 Å), −84; 2/3 at 2.52 Å, −56; half at 2.52 Å (0.4 μB on V), −1.2; parallel (0.1 μB on V), 0. With each relaxed and with the full k-points, this state lies 59 meV per V below the state without moments.", "This order strains the crystal by up to 0.2% and shifts atoms by up to 0.04 Å, which is averaged out in the structure above.", "Band gap (r²SCAN): none, or under 0.05 eV, as the valence and conduction bands touch or nearly do. The density of states at the Fermi level, averaged over about 0.1 eV, is 0.19 per eV per atom."]}, "run_times": {"this_calculation": ["ABINIT, r²SCAN single point, 27 runs: from 66 s (8 atoms, 54 k-points, spin-polarised, light settings) to 72 min (8 atoms, 256 k-points, spin-polarised, light settings) on 16 vCPUs, summing to 6.6 h.", "The learned potential PET-OMat, finite-difference Hessian to precondition DFT's relaxation, 6 runs (8 atoms): 8 to 12 s each on 4 vCPUs, summing to 64 s.", "ABINIT, r²SCAN relaxation, 6 runs (8 atoms, spin-polarised): from 3.5 min (256 k-points, 2 steps) to 13 min (5×5×5 k-mesh, 4 steps) on 16 vCPUs (AMD EPYC), summing to 48 min.", "ABINIT, r²SCAN single point with band energies (8 atoms, 500 k-points, bands at 405 k-points, spin-polarised): 17 min on 16 vCPUs (AMD EPYC).", "Together these used 123 vCPU-hours."]}}